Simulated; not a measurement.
{"title": "The residual resistivity of Cu (fcc) with F on sites of Cu, 12.0 for each 100 of all its sites", "composition, at.%": {"Cu": 88.0, "F": 12.0}, "the perfect crystal": "Cu (fcc), Fm-3m (225)", "series": ["The residual resistivity of Cu (fcc) with F on sites of Cu", "The residual resistivity of Cu (fcc) with defects, about 12 for each 100 of all the crystal's sites", "The residual resistivity of metals with F on sites of the host, about 12 for each 100 of all the crystal's sites"], "method": "The Kubo–Greenwood formula, summed by our own script on the levels and velocities of plane-wave PAW DFT in VASP 6.6.1, in r²SCAN, PBEsol and LDA, all on structures that PBEsol relaxed at 520 eV on 2×2×2 k-points. Each method has one self-consistent run on each cell, on 8 other inequivalent k-points, at 400 eV, with a Gaussian smearing of 0.1 eV and the PBE PAW datasets F and Cu. The runs have no spin, and no moments were tried. A periodic cell conducts perfectly by itself, so each one's conductivity, as a mean over directions, was summed with an added scattering rate η of 0.1 to 0.5 eV (a Lorentzian's half width), and fitted to 1/(ρ + aη) + cη. The result is the cells' mean ρ, and the extrapolation is our own. The atoms are at rest, so it leaves out phonons, as well as grain boundaries, surfaces, spin–orbit coupling and localisation beyond the cell.", "structures found by": "Three supercells of different shapes each had 208 Cu sites. In each, 25 random Cu atoms were replaced by F. Each cell was shaken and relaxed on the learned potential PET-MAD, and PBEsol then relaxed its atoms and its cell. The disorder is frozen in, and wasn't annealed. We didn't calculate whether the crystal would hold so much, or would hold it in this form, so a real film may instead have other defects, clusters or a second phase.", "our tests": "We compared about 680 of our results with about 3 defects for each 100 sites, in PBEsol, with the dilute limit by another method and program, which they needn't match exactly. In hosts with ample carriers, about 530 defects with no spin gave a median of 0.99 times that limit, with four fifths between 0.78 and 1.22 times, and all between 0.3 and 2.5. Another 70 weak scatterers, whose limit is under 5 µΩ·cm, gave 0.8 to 2.3 times, and 34 that were run with spin 0.2 to 1.9. In semimetals and other hosts with few carriers, 46 gave 0.1 to 3.3 times. That leaves out the cases that we call unresolved and ten whose guests lay in another place, and no larger amount was compared. The functionals share these errors, so their spread is no bound on them.", "lab check": "This method narrowly passed its lab check on crystals. r²SCAN (or PBEsol, for three with moments) was off by a factor of 1.32 on average, where our limit for passing is 1.35, against the measured residual resistivities of 21 crystals with 2 to 26% of vacancies or solutes. It gave 0.6 to 1.3 times the measured value, but 3.5 times for one nitride whose perfect crystal is unstable. It put in the right order all ten pairs that differ only in amount, and whose measured values differ by over 20%. None had interstitials or exchanged atoms, and none was of NiAl, TiN, Ru, Mo, Rh or Ir.", "doubts": ["Some of these results are doubtful; see the notes after them."], "results": {"r²SCAN": {"the residual resistivity, in µΩ·cm": 68.3, "the same from each cell alone, µΩ·cm": [65.3, 70.3, 69.3], "the same from η of 0.2 to 0.6 eV, µΩ·cm": 69.0, "the same for the perfect crystal, which should give zero, µΩ·cm": 0.0, "states at the Fermi level, per eV and atom": 0.24, "the perfect crystal's states there": 0.29}, "PBEsol": {"the residual resistivity, in µΩ·cm": 65.2, "the same from each cell alone, µΩ·cm": [62.2, 67.1, 66.3], "the same from η of 0.2 to 0.6 eV, µΩ·cm": 66.0, "the same for the perfect crystal, which should give zero, µΩ·cm": 0.0, "states at the Fermi level, per eV and atom": 0.26, "the perfect crystal's states there": 0.31}, "LDA": {"the residual resistivity, in µΩ·cm": 64.8, "the same from each cell alone, µΩ·cm": [62.0, 66.7, 65.5], "the same from η of 0.2 to 0.6 eV, µΩ·cm": 65.4, "the same for the perfect crystal, which should give zero, µΩ·cm": 0.0, "states at the Fermi level, per eV and atom": 0.26, "the perfect crystal's states there": 0.31}}, "the methods' range, as % of their mean": 5, "the resistivity over the number of defects for each 100 of all the sites, µΩ·cm": {"r²SCAN": 5.7, "PBEsol": 5.4, "LDA": 5.4}, "each element's rough share of the states at the Fermi level within the atoms' spheres, in r²SCAN, %": {"Cu": 96, "F": 4}, "the relaxed cells, in PBEsol": {"density, g/cm³": 8.37, "the perfect crystal's density, g/cm³": 9.32, "swelling over the perfect crystal with as many sites, % by volume (unsure by 0.5 points or more)": 2.0, "the largest principal strain of any cell against the perfect crystal, at equal volumes, % (unsure by up to 2 points)": 2.2, "rms move of the atoms from their sites, Å": 0.37, "shortest and typical distance from an atom of the first element to the nearest of the second, Å": {"F–F": [2.4, 2.54], "F–Cu": [1.94, 2.08], "Cu–Cu": [2.24, 2.45]}}, "the first cell": {"vectors, Å": [[3.56, -9.155, 8.982], [3.491, -7.331, -10.758], [12.255, 5.454, 0.042]], "atoms, Å": [["F", 14.78, -12.88, -1.79], ["F", 17.42, -9.54, -1.19], ["F", 14.94, -10.56, -0.61], ["F", 6.71, -6.39, -8.99], ["F", 5.75, -8.62, -7.96], ["F", 10.54, -3.02, -7.91], ["F", 5.3, -10.67, -6.19], ["F", 13.86, -5.34, -1.97], ["F", 9.38, -13.17, 0.06], ["F", 5.13, -8.15, -5.69], ["F", 7.11, -9.45, -1.37], ["F", 8.77, -0.01, -4.71], ["F", 5.4, -6.23, -4.2], ["F", 8.95, -3.35, -1.27], ["F", 15.26, -3.46, 5.13], ["F", 13.69, 1.47, -5.33], ["F", 5.39, -4.54, -2.33], ["F", 6.53, -2.45, -1.55], ["F", 8.75, -0.71, -2.24], ["F", 3.36, -7.13, 0.35], ["F", 8.32, -1.33, 0.25], ["F", 8.73, -6.8, 5.36], ["F", 10.51, -5.33, 6.41], ["F", 12.3, -3.95, 4.98], ["F", 13.65, -3.0, -10.14], ["Cu", 15.68, -3.83, -9.01], ["Cu", 15.76, -5.54, -7.22], ["Cu", 15.78, -7.23, -5.36], ["Cu", 14.07, -10.77, -3.61], ["Cu", 15.83, -9.0, -3.64], ["Cu", 17.54, -7.23, -3.53], ["Cu", 16.07, -10.86, -2.24], ["Cu", 10.48, -5.63, -8.96], ["Cu", 12.23, -3.85, -8.79], ["Cu", 14.23, -1.86, -8.51], ["Cu", 8.78, -9.19, -7.17], ["Cu", 10.47, -7.36, -7.13], ["Cu", 12.22, -5.56, -7.1], ["Cu", 14.04, -3.77, -7.05], ["Cu", 8.76, -10.94, -5.34], ["Cu", 10.49, -9.12, -5.33], ["Cu", 12.23, -7.31, -5.33], ["Cu", 14.01, -5.53, -5.31], ["Cu", 15.82, -3.89, -5.25], ["Cu", 8.76, -12.78, -3.51], ["Cu", 10.49, -10.94, -3.52], ["Cu", 12.26, -9.11, -3.54], ["Cu", 14.02, -7.33, -3.54], ["Cu", 15.78, -5.55, -3.45], ["Cu", 8.64, -14.63, -1.83], ["Cu", 10.54, -12.83, -1.67], ["Cu", 12.27, -10.91, -1.75], ["Cu", 14.05, -9.08, -1.79], ["Cu", 15.8, -7.34, -1.67], ["Cu", 15.88, -9.07, 0.33], ["Cu", 17.54, -7.25, 0.19], ["Cu", 4.82, -7.29, -9.2], ["Cu", 8.88, -3.67, -9.06], ["Cu", 7.11, -7.33, -7.1], ["Cu", 8.77, -5.5, -7.19], ["Cu", 12.21, -1.89, -7.01], ["Cu", 14.1, -0.03, -6.94], ["Cu", 6.99, -9.18, -5.31], ["Cu", 8.72, -7.33, -5.33], ["Cu", 10.48, -5.53, -5.34], ["Cu", 12.24, -3.74, -5.33], ["Cu", 14.07, -1.92, -5.32], ["Cu", 7.04, -10.98, -3.55], ["Cu", 8.72, -9.14, -3.54], ["Cu", 10.49, -7.33, -3.52], ["Cu", 12.23, -5.54, -3.55], ["Cu", 14.05, -3.67, -3.57], ["Cu", 7.0, -12.75, -1.73], ["Cu", 8.8, -10.97, -1.72], ["Cu", 10.52, -9.14, -1.73], ["Cu", 12.29, -7.35, -1.72], ["Cu", 15.78, -3.73, -1.68], ["Cu", 6.97, -14.49, 0.07], ["Cu", 10.61, -10.94, 0.06], ["Cu", 12.31, -9.14, 0.08], ["Cu", 14.04, -7.37, 0.11], ["Cu", 15.75, -5.52, 0.11], ["Cu", 12.38, -11.05, 1.8], ["Cu", 13.96, -9.17, 1.96], ["Cu", 15.77, -7.3, 1.92], ["Cu", 3.71, -7.34, -6.98], ["Cu", 5.24, -5.35, -7.3], ["Cu", 7.08, -3.65, -7.22], ["Cu", 6.94, -5.49, -5.46], ["Cu", 8.7, -3.77, -5.34], ["Cu", 10.4, -1.94, -5.24], ["Cu", 12.16, -0.16, -5.31], ["Cu", 5.33, -9.24, -3.38], ["Cu", 7.0, -7.37, -3.51], ["Cu", 8.71, -5.52, -3.54], ["Cu", 10.53, -3.78, -3.56], ["Cu", 12.26, -1.92, -3.54], ["Cu", 14.09, -0.12, -3.56], ["Cu", 5.27, -11.02, -1.7], ["Cu", 8.77, -7.34, -1.74], ["Cu", 10.52, -5.55, -1.74], ["Cu", 12.26, -3.67, -1.73], ["Cu", 14.08, -1.89, -1.75], ["Cu", 7.11, -11.08, 0.16], ["Cu", 8.86, -9.16, 0.12], ["Cu", 10.55, -7.35, 0.07], ["Cu", 12.27, -5.52, 0.06], ["Cu", 14.01, -3.69, 0.08], ["Cu", 7.03, -12.76, 1.92], ["Cu", 8.85, -10.93, 1.88], ["Cu", 10.65, -9.21, 1.92], ["Cu", 12.26, -7.32, 1.87], ["Cu", 14.0, -5.51, 1.87], ["Cu", 15.78, -3.72, 1.88], ["Cu", 14.03, -7.36, 3.64], ["Cu", 15.78, -5.51, 3.64], ["Cu", 3.72, -5.5, -5.32], ["Cu", 5.27, -3.57, -5.44], ["Cu", 7.08, -1.9, -5.32], ["Cu", 3.6, -7.4, -3.54], ["Cu", 6.81, -3.83, -3.57], ["Cu", 8.61, -2.32, -3.41], ["Cu", 10.53, -0.08, -3.51], ["Cu", 12.27, 1.72, -3.56], ["Cu", 5.23, -7.41, -1.61], ["Cu", 7.06, -5.65, -1.7], ["Cu", 10.51, -1.91, -1.73], ["Cu", 12.27, -0.09, -1.78], ["Cu", 5.28, -9.2, 0.1], ["Cu", 7.06, -7.36, 0.11], ["Cu", 8.81, -5.61, 0.1], ["Cu", 10.51, -3.74, 0.09], ["Cu", 12.25, -1.86, 0.01], ["Cu", 14.05, -0.04, -0.05], ["Cu", 5.3, -10.92, 1.89], ["Cu", 7.08, -9.16, 1.9], ["Cu", 8.84, -7.39, 1.92], ["Cu", 10.53, -5.52, 1.9], ["Cu", 12.23, -3.67, 1.8], ["Cu", 13.99, -1.85, 1.83], ["Cu", 7.05, -10.95, 3.67], ["Cu", 8.86, -9.18, 3.73], ["Cu", 10.53, -7.37, 3.71], ["Cu", 12.24, -5.59, 3.67], ["Cu", 13.95, -3.65, 3.52], ["Cu", 12.31, -7.35, 5.49], ["Cu", 14.1, -5.71, 5.4], ["Cu", 3.5, -3.6, -3.62], ["Cu", 5.26, -1.81, -3.55], ["Cu", 7.03, -0.1, -3.46], ["Cu", 3.57, -5.48, -1.86], ["Cu", 10.53, 1.72, -1.76], ["Cu", 12.18, 3.57, -1.79], ["Cu", 5.36, -5.51, 0.06], ["Cu", 7.21, -3.69, -0.02], ["Cu", 10.49, -0.03, 0.01], ["Cu", 12.23, 1.76, -0.02], ["Cu", 5.33, -7.34, 1.84], ["Cu", 7.09, -5.51, 1.85], ["Cu", 8.82, -3.74, 1.93], ["Cu", 10.52, -1.85, 1.82], ["Cu", 12.27, -0.02, 1.75], ["Cu", 5.26, -9.13, 3.66], ["Cu", 7.04, -7.34, 3.66], ["Cu", 8.83, -5.47, 3.7], ["Cu", 10.54, -3.61, 3.67], ["Cu", 12.28, -1.73, 3.6], ["Cu", 14.06, -0.01, 3.52], ["Cu", 5.24, -10.98, 5.4], ["Cu", 6.98, -9.15, 5.42], ["Cu", 14.03, -1.59, 5.38], ["Cu", 10.47, -7.33, 7.1], ["Cu", 12.52, -5.58, 7.19], ["Cu", 14.1, -3.64, 6.8], ["Cu", 1.76, -3.69, -1.85], ["Cu", 3.43, -1.8, -1.84], ["Cu", 5.18, 0.08, -1.87], ["Cu", 3.57, -3.69, -0.13], ["Cu", 5.3, -1.82, -0.13], ["Cu", 6.98, 0.11, -0.19], ["Cu", 8.8, 1.78, 0.0], ["Cu", 3.58, -5.4, 1.77], ["Cu", 5.38, -3.69, 1.72], ["Cu", 7.04, -1.9, 1.84], ["Cu", 8.78, 0.03, 1.87], ["Cu", 10.49, 1.75, 1.83], ["Cu", 3.56, -7.23, 3.54], ["Cu", 5.31, -5.48, 3.61], ["Cu", 7.04, -3.66, 3.64], ["Cu", 8.77, -1.81, 3.63], ["Cu", 10.52, 0.0, 3.62], ["Cu", 5.27, -7.27, 5.42], ["Cu", 6.98, -5.41, 5.45], ["Cu", 8.73, -3.56, 5.43], ["Cu", 10.52, -1.74, 5.38], ["Cu", 5.17, -9.1, 7.16], ["Cu", 6.98, -7.29, 7.24], ["Cu", 8.68, -5.42, 7.36], ["Cu", 1.67, -1.84, -0.1], ["Cu", 3.47, -0.06, -0.11], ["Cu", 5.23, 1.82, 0.01], ["Cu", 1.77, -3.7, 1.63], ["Cu", 3.66, -1.98, 1.58], ["Cu", 5.34, -0.09, 1.73], ["Cu", 3.61, -3.67, 3.52], ["Cu", 3.57, -5.42, 5.39], ["Cu", 3.44, -7.18, 7.2], ["Cu", 15.58, -3.69, 8.8]]}, "notes_on_the_results": {"doubts": ["In the relaxation up to 15% of a cell's atoms on sites moved by over 0.6 Å, so the lattice has partly rebuilt itself, and the name says only how it began."]}, "run_times": ["relaxations with the learned potential PET-MAD, and not DFT, 4 runs (208 atoms): 42 to 205 s each on 4 vCPUs (AMD EPYC).", "PBEsol relaxation, in VASP, 6 runs (208 atoms): 1,709 to 16,413 s each on 32 vCPUs (AMD EPYC, Intel Xeon).", "r²SCAN single point with optical matrix elements, in VASP, 6 runs (208 atoms): 2,361 to 5,378 s each on 32 vCPUs (AMD EPYC, Intel Xeon).", "PBEsol single point with optical matrix elements, in VASP, 6 runs (208 atoms): 2,317 to 3,448 s each on 32 vCPUs (AMD EPYC).", "LDA single point with optical matrix elements, in VASP, 6 runs (208 atoms): 1,741 to 4,404 s each on 32 vCPUs (AMD EPYC)."]}